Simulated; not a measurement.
{"formula": "Cs4AgAuSb2", "space_group": "C2/m", "property": "Mössbauer parameters", "of": {"nucleus": "121Sb"}, "method": {"name": "r²SCAN+rVV10", "program": "dft", "known_error": "In our tests its isomer shifts missed 16 measured ones by 0.5 mm/s on average, and its quadrupole couplings missed 83 measured ones of various elements, three of them Sb's, by 10% in the median."}, "notes": ["The parameters are for atoms at rest. Velocities are for the γ ray of 37.13 keV. The coupling is eQVzz, for the ground level's tabulated quadrupole moment Q of −543 mb (Stone, IAEA, INDC(NDS)-0833, 2021).", "The isomer shift is against InSb, from the density at the nucleus by a straight line that is fitted to the measured shifts of 16 sites. In our tests that line put InSb itself at +0.47 mm/s, and not at zero. How well it ranks similar crystals hasn't been tested.", "Spin–orbit coupling is left out, which can move the gradients at and beside Au and Sb. In our tests it moved some heavy elements' by next to nothing, and Bi's in Bi₂Se₃ by over half.", "The remaining notes are on the crystal's structure and ground state.", "The gap in r²SCAN+rVV10 is typically 20 to 30% too narrow, by our tests."], "structure": {"cell": {"a": 8.208, "b": 11.53, "c": 6.857, "beta": 89.72}, "sites": [["Cs", "8j", 0.1644, 0.3318, 0.2533], ["Ag", "2a", 0, 0, 0], ["Au", "2c", 0, 0, 0.5], ["Sb", "4i", 0.2493, 0, 0.2505]], "relaxed_in": "r²SCAN+rVV10", "starting_structure": "a calculated one from the Open Quantum Materials Database"}, "values": {"sites": {"Sb": {"isomer_shift_mm_per_s": 0.96, "quadrupole_coupling_mm_per_s": 5.59, "Vzz_1e21_V_per_m2": -12.7, "asymmetry": 0.6, "Vzz_axis": "along b"}}}, "ground_state": {"method": "r²SCAN+rVV10", "program": "dft", "energy_above_hull_meV_per_atom": 1, "magnetic_order": "none"}, "notes_on_the_results": {"notes": ["By Löwdin's projections, Sb's valence shell holds 1.62 s and 3.94 p electrons, of which the p orbital along the axis of Vzz holds 1.40 electrons, and the two across it 1.27 each on average. These counts move charge from anions to cations, so they compare only between sites with like neighbours, and to about 0.03 electron. In our tests an imbalance of under 0.2 electron followed the gradient poorly. In a few test crystals an s electron was worth about −19 mm/s of shift, and a p electron +1."]}, "run_times": {"this_property": ["r²SCAN+rVV10 single point with electric field gradients (8 atoms, 144 k-points): 75 s on 4 vCPUs (Intel Xeon).", "r²SCAN+rVV10 single point (8 atoms, 144 k-points): 63 s on 4 vCPUs (Intel Xeon).", "Together these used 9.2 vCPU-minutes."]}}